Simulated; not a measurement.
{"material": "amorphous Hf₇₄Si₂₆ oxide", "nominal_atomic_percent": {"Hf": 24.67, "O": 66.67, "Si": 8.67}, "how_its_cells_were_made": "The learned potential PET-MAD-S 1.6 cooled 6 melts of about 102 atoms (starting temperature 4300 to 4400 K) at 94 to 98 K/ps, with its pressure corrected to DFT's, to 45% of their starting temperature, and then to 300 K in a few ps. VASP, in r²SCAN+rVV10 without spin, then relaxed each glass's atoms and volume at 0 K. Springs kept the hot anions from pairing. So fast a quench leaves more disorder than a real glass has, and the composition may really crystallise or unmix.", "cell": "Number 5 of 6. One cell's values scatter about the glass's.", "atoms_in_the_cell": {"Hf": 25, "O": 68, "Si": 9}, "structure": {"method": "A learned potential's quench, last relaxed in r²SCAN+rVV10 by our DFT code.", "cubic_cell_side_angstrom": 10.969, "positions_angstrom": {"Hf": [[0.26, 8.18, 0.36], [9.55, 8.84, 8.46], [6.99, 4.12, 3.95], [2.9, 6.14, 2.55], [5.63, 7.38, 0.6], [1.02, 6.86, 5.73], [4.85, 7.16, 5.13], [3.45, 6.31, 8.29], [6.25, 8.04, 8.54], [4.36, 0.09, 8.85], [10.8, 5.15, 8.98], [10.65, 9.87, 5.32], [10.71, 5.19, 3.09], [2.13, 3.12, 2.11], [8.58, 6.19, 0.24], [10.57, 1.42, 8.11], [10.68, 1.58, 3.41], [1.75, 9.53, 7.79], [8.55, 7.29, 3.41], [1.59, 0.27, 10.49], [1.85, 9.32, 2.93], [7.2, 9.36, 5.51], [10.36, 2.71, 0.24], [2.68, 1.27, 6.36], [8.9, 10.86, 0.36]], "O": [[9.97, 7.11, 9.79], [1.43, 4.96, 1.73], [2.5, 3.43, 5.72], [3.45, 10.24, 3.43], [10.88, 8.29, 6.85], [7.66, 4.61, 5.83], [9.72, 0.84, 5.09], [5.87, 9.89, 8.93], [6.61, 3.4, 7.94], [3.3, 4.21, 3.51], [7.22, 10.68, 1.27], [3.46, 7.63, 3.79], [2.91, 9.82, 9.52], [0.56, 5.02, 6.8], [3.59, 1.08, 10.48], [1.01, 8.47, 4.55], [3.34, 5.79, 5.89], [8.47, 5.19, 3.19], [4.22, 4.5, 8.29], [10.83, 3.62, 4.61], [1.68, 7.61, 1.75], [10.06, 6.62, 4.57], [1.66, 1.81, 3.52], [1.51, 0.75, 8.43], [10.06, 4.74, 10.87], [2.43, 7.75, 7.14], [4.62, 7.27, 9.68], [1.39, 5.8, 4.09], [1.67, 5.98, 9.17], [3.5, 10.5, 7.19], [7.37, 0.27, 6.12], [1.41, 10.68, 6.03], [10.01, 6.72, 1.75], [7.29, 4.71, 0.05], [8.37, 2.27, 0.08], [4.26, 1.92, 7.8], [4.95, 3.52, 5.89], [10.04, 10.56, 7.37], [8.8, 2.42, 6.99], [10.63, 3.31, 2.19], [5.13, 9.12, 1.36], [6.73, 3.24, 2.12], [0.3, 10.55, 3.49], [5.87, 2.37, 10.7], [10.94, 3.16, 9.16], [7.83, 8.47, 7.23], [7.24, 7.29, 10.07], [0.45, 9.24, 9.47], [5.21, 7.11, 7.14], [4.87, 0.81, 1.69], [8.87, 9.14, 4.44], [7.75, 2.34, 4.46], [10.48, 0.82, 10.09], [9.98, 1.01, 1.65], [5.09, 9.32, 5.48], [1.36, 2.04, 0.53], [1.35, 9.93, 0.98], [6.03, 10.48, 3.58], [4.21, 0.98, 5.13], [5.26, 5.33, 4.33], [7.37, 7.16, 1.67], [0.68, 2.25, 6.61], [8.93, 4.87, 8.15], [8.51, 9.97, 9.57], [6.81, 7.54, 4.5], [9.73, 9.16, 0.99], [4.46, 6.12, 1.39], [3.81, 3.16, 1.13]], "Si": [[7.99, 3.95, 7.23], [3.83, 4.41, 5.06], [8.32, 1.48, 5.66], [5.04, 3.35, 7.53], [4.56, 1.91, 0.55], [5.8, 10.49, 1.94], [7.08, 3.18, 0.54], [4.62, 10.55, 4.47], [0.86, 3.69, 5.88]]}}, "density": {"method": "The volume that VASP's r²SCAN+rVV10 gave after the learned potential's quench.", "known_error": "It was 4% from the measured density (root mean square) in 45 oxide glasses and dense films.", "g_per_cm3": 7.3}, "thermal_conductivity": {"method": "Calculated by the harmonic theory of Allen and Feldman, in r²SCAN+rVV10 without spin, by our plane-wave PAW DFT code. That relaxed the cell's atoms again at its volume, to 0.003 eV/Å, and found its force constants by perturbation theory, at 500 eV and Γ. They were interpolated to 4×4×4 wavevectors, with the long-ranged forces of the Born charges. A mode's diffusivity sums its couplings to the others by the heat flux, and we gave that sum's delta function a Gaussian's standard deviation of 1.2 meV, which is four spacings of the lower half of the modes. The modes have Bose–Einstein statistics, and the structure is frozen at every temperature. Anharmonicity, the long free paths of sound waves, any electrons' heat and a film's interfaces are left out.", "known_error": "It usually reads low, and it failed its check on films. For about 55 bulk oxide glasses at room temperature, it gave a median 0.8 of the measured value, and 0.65 to 1.1 for eight in ten. About a quarter of those were measured as diffusivities, which we multiplied by our own heat capacities. For 19 oxide and nitride films the median was 0.8 too, but that range was 0.5 to 1.6, and it predicted the changes between one laboratory's films no better than assuming none. In–Zn and In–Ga–Zn oxides read 0.45 to 0.75, and no oxide of Hf or Zr could be checked. Other temperatures are nearly unchecked, and the cold values can be much lower still, as Si₃N₄'s was at 100 K.", "at_300_k_w_per_m_k": 0.663, "along_x_y_and_z_at_300_k_w_per_m_k": [0.66, 0.702, 0.626], "by_temperature_w_per_m_k": {"100 K": 0.33, "150 K": 0.45, "200 K": 0.542, "250 K": 0.612, "300 K": 0.663, "400 K": 0.73, "500 K": 0.769, "600 K": 0.792}}, "dielectric_response": {"method": "Perturbation theory in r²SCAN+rVV10 by our DFT code, on a shifted 2×2×2 mesh, with the ions' part from the harmonic modes at Γ. One soft mode can dominate that part in a cell.", "known_error": "These weren't themselves checked against measurements. In 356 oxide cells both constants were a median 2% above those of a method in VASP, whose static constant erred by about 25% against measured oxides. That one was 1.6 to 1.8 times too high for five of nine films with much La or Zr, and only 0.4 to 0.6 of the four highest measured constants, those of Nb₂O₅, SrTa₂O₆, LaLuO₃ and a bismuth borate.", "electronic_dielectric_constant": 3.66, "static_dielectric_constant": 13.0, "mean_born_charges_e": {"Hf": 4.77, "O": -2.24, "Si": 3.68}}, "run_times": ["r²SCAN+rVV10 relaxation, perturbation theory with a field and Allen–Feldman sums in our DFT code (102 atoms): 762 s on 16 vCPUs (AMD EPYC)."]}